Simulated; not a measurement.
{"formula": "Hf3O3N2", "space_group": "Cm", "property": "point defect", "of": {"defect": "S on N's site", "site": ["N", "2a", 0.6225, 0, 0.6931]}, "method": {"name": "HSE06 supercell at one k-point, with the atoms held where r²SCAN left them after a search in PBEsol, and corrected for its size", "program": "VASP 6.6.1, with our DFT code for the band gap and the permittivities, and pydefect 0.10.1 for the correction", "known_error": "Twenty donors' levels were 0.13 eV from measured ones on average, but the eight deeper than 0.1 eV were 0.3 off and the worst 1.2."}, "notes": ["The remaining notes are on the crystal's structure and ground state.", "The gap in r²SCAN is typically 20 to 30% too narrow, by our tests."], "caution": "Some of these results are doubtful; see the notes after them.", "structure": {"cell": {"a": 10.465, "b": 4.037, "c": 10.541, "beta": 90.37}, "sites": [["Hf", "2a", 0, 0, 0], ["Hf", "2a", 0.0023, 0, 0.378], ["Hf", "2a", 0.0527, 0, 0.6809], ["Hf", "2a", 0.6686, 0, 0.1891], ["Hf", "2a", 0.7135, 0, 0.5004], ["Hf", "2a", 0.7164, 0, 0.8716], ["O", "2a", 0.1076, 0, 0.1846], ["O", "2a", 0.1689, 0, 0.866], ["O", "2a", 0.8147, 0, 0.3211], ["O", "2a", 0.8191, 0, 0.0563], ["O", "2a", 0.9043, 0, 0.5531], ["O", "2a", 0.9083, 0, 0.8248], ["N", "2a", 0.1591, 0, 0.5114], ["N", "2a", 0.5565, 0, 0.3553], ["N", "2a", 0.5621, 0, 0.0102], ["N", "2a", 0.6225, 0, 0.6931]], "relaxed_in": "r²SCAN", "starting_structure": "a calculated one from the Alexandria database"}, "values": {"host_band_gap_eV": 4.43, "stable_charges": [1, -2], "transition_levels": [{"charges": "+1/-2", "above_valence_band_eV": 4.04, "below_conduction_band_eV": 0.39}]}, "ground_state": {"method": "r²SCAN", "program": "our DFT code", "energy_above_hull_meV_per_atom": 20, "magnetic_order": "none"}, "notes_on_the_results": {"notes": ["Charges from +1 to −3 were calculated, in a supercell of 80 atoms whose images lie 10.5 Å apart. There, at one mean-value k-point, away from Γ, VASP relaxed 21 defect structures with PBEsol, and then, with r²SCAN, the best at each charge that the defect held. A relaxation stops, often at its first step in the second functional, once it is predicted to gain under 4 meV more in the first or 8 meV in the second, and that gain is counted. One that runs out of steps may have up to 50 meV left. The size correction (after Kumagai and Oba) uses a static permittivity of 12 to 22 by axis. Of three sites it is on the one that is lowest at a charge of +1, by 0.12 and 0.43 eV in PBEsol. Its other charges were started only there, and on another site its levels may differ. Of the four sites that N has, only three were calculated.", "VASP then ran HSE06 on six of the defect's structures and on the perfect cell, with the atoms held. Those are the states that were stable in r²SCAN or might become so, and the hybrid hasn't tested any other charge. The valence-band top is the perfect cell's highest level, moved by r²SCAN's step from its k-point to the true top, and the gap of 4.4 eV is HSE06's by our DFT code. These values leave out spin–orbit coupling, which narrows the ground state's gap by 0.03 eV.", "As the Fermi level rises through the gap, the defect's charge goes from +1 to −2. (+1/−2) lies 4.04 eV above the valence-band top and 0.39 eV below the conduction-band bottom. It takes more than one electron at once (negative U), and there the charge 0 lies 0.12 eV higher and −1 lies 0.33 eV higher.", "Counting from the valence-band top, the study from r²SCAN's energies, in the same gap, has (+1/−2) at 3.90 eV.", "At a charge of +1, it has 4 Hf at 2.41 to 2.59 Å, 2 O at 2.87 Å and 2 N at 2.93 Å, where N had 4 Hf at 2.12 to 2.25 Å, 2 O at 2.76 Å and 2 N at 2.81 Å, and lies 0.5 Å off the site. At a charge of −2, with one unpaired electron and 82% of the atoms' spin on three Hf, it has 3 Hf at 2.53 to 2.80 Å, 2 O at 2.77 Å and 1 N at 2.88 Å, where N had 4 Hf at 2.12 to 2.25 Å (of which 1 Hf is now 4.01 Å away), and lies 2.0 Å off the site.", "At a charge of −2 it has moved so far that it is really an interstitial beside a vacancy. Only the nearest neighbours are listed, so longer bonds may be left out.", "HSE06 often makes so wide a gap too narrow, by a few tenths of an eV or, in the widest, by over 2 eV, so levels may lie further from one edge or both than is given, and one just inside the true gap may be missed.", "The remaining notes are on the crystal's structure and ground state.", "The crystal lies 20 meV per atom above another structure of this formula, one from our own calculations in space group Cmc2_1."]}, "run_times": {"this_property": ["Our DFT code, r²SCAN single point (16 atoms, 48 k-points): 20 s on 4 vCPUs (AMD EPYC).", "Our DFT code, HSE06 single point with band energies (16 atoms, 24 k-points, bands at 3 k-points): 87 s on 16 vCPUs (AMD EPYC).", "Our DFT code, r²SCAN single point with band energies (16 atoms, 98 k-points, bands at 4 k-points): 25 s on 4 vCPUs (AMD EPYC).", "Our DFT code, r²SCAN DFPT Γ-point phonons, permittivity and Born charges with their ground state (16 atoms, 48 k-points, further k-points of its own for the field's response): 89 s on 16 vCPUs (AMD EPYC).", "pydefect, finite-size charge corrections, 33 runs: 1 to 3 s each on 4 vCPUs, summing to 72 s.", "Its runs, timed or not, include those on the perfect crystal, and the semilocal search for the defect's structures."]}}